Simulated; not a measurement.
{"formula": "Nb3Si", "space_group": "P4_2/n", "property": "dilute substitutional solute", "of": {"solute": "As"}, "method": {"name": "r²SCAN supercell, relaxed in a fixed cell and corrected for its strain", "program": "dft", "known_error": "In pure non-magnetic metals, plain r²SCAN missed 22 measured heats of solution by 0.13 eV on average and up to 0.5, 32 changes of volume by 0.6 Å³ and up to 3.8, with transition metals' the worst, and 18 bindings with a vacancy by 0.07 eV and up to 0.2, and all three heats at saturation were 0.3 to 0.7 eV too high; no compound was checked."}, "notes": ["One atom of As took the place of one of Si or Nb in a supercell of 64 atoms that repeats every 10.4 Å, and the atoms were relaxed in the fixed cell. Each of four unlike sites was calculated.", "An element's sites are numbered in the order in which the structure lists them."], "values": {"replaces": "Si", "heat_of_solution_from_its_element_eV": -2.2, "chemical_potential_of_the_replaced_atom_for_that_heat_from_its_element_eV": -1.97, "heat_of_solution_at_saturation_eV": -0.17, "change_of_volume_Å3_per_solute_atom": 1.4}, "structure": {"origin_choice": 2, "cell": {"a": 10.227, "c": 5.206}, "sites": [["Nb", "8g", 0.0363, 0.5602, 0.2351], ["Nb", "8g", 0.1042, 0.2335, 0.0239], ["Nb", "8g", 0.153, 0.6652, 0.7157], ["Si", "8g", 0.0444, 0.2216, 0.5303]], "relaxed_in": "r²SCAN", "starting_structure": "a measured one from the Crystallography Open Database"}, "ground_state": {"method": "r²SCAN", "program": "dft", "energy_above_hull_meV_per_atom": 11, "magnetic_order": "none"}, "notes_on_the_results": {"notes": ["Its heat of solution on Si is −2.20 eV, counted from black As (space group Cmce, not its usual form), so dissolving it gives off heat. That is for the growth of the host that favours the solute most, with a chemical potential, counted from the element at 0 K, of −1.97 eV for Si, in equilibrium with elemental Nb and solid Nb₅Si₃ from the Materials Project. The heat would be 0.86 eV on Nb1, 0.94 eV on Nb3 and 1.79 eV on Nb2, in the growth that favours each. At saturation the heat on Si is −0.17 eV, with chemical potentials, counted from the elements at 0 K, of −2.03 eV for As and −1.97 eV for Si, in equilibrium with elemental Nb, solid Nb₅Si₃ from the Materials Project and solid Nb₃As from the Materials Project. With little or no cost even then, it may dissolve far beyond the dilute limit, or form a compound that isn't listed.", "With the As on Si, relaxing moves the nearest atoms: 9 Nb by 0.02 Å outwards. The As stays on the site, and as nearest neighbours has 9 Nb at 2.60 to 2.89 Å. By the cell's stress and the host's bulk modulus, each atom of As would swell the crystal by 1.4 Å³, or 8% of a mean atom's volume. This state has no moments, and no run started with one on the solute.", "On Nb1 the As would change the volume by −1.2 Å³, ends 0.54 Å off the site, and has 2 Si at 2.57 to 2.65 Å and 7 Nb at 2.76 to 3.00 Å. On Nb3 it would change the volume by −1.8 Å³, and has 10 Nb at 2.62 to 3.43 Å and 2 Si at 2.71 to 2.76 Å. On Nb2 it would change the volume by +1.3 Å³, and has 7 Nb at 2.62 to 3.30 Å and 4 Si at 2.64 to 2.99 Å.", "No site between the atoms was calculated. Each cell was relaxed again after the As had been pushed 0.3 Å off its place, so that no symmetry could hold it. That gained no more than 0.02 eV. A lower form may still have been missed. Zero-point motion and the entropy of vibrations are left out."]}, "run_times": {"this_property": ["Choice of a supercell: 3 s on 16 vCPUs (AMD EPYC).", "r²SCAN single point, 11 runs: from 27 s (32 atoms, 320 k-points) to 5.8 min (64 atoms, 160 k-points) on 16 vCPUs (AMD EPYC), summing to 33 min.", "r²SCAN relaxation in a fixed cell, 12 runs (64 atoms, 3×3×3 k-mesh): from 60 s (4 steps) to 2.7 min (8 steps) on 16 vCPUs (AMD EPYC), summing to 22 min.", "Together these used 15 vCPU-hours.", "Its runs, timed or not, include those on the perfect crystal, but not any shared ones behind its elements' energies and its competing phases."]}}